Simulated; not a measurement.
{"formula": "YNbO4", "space_group": "I4_1/a", "property": "point defect", "of": {"defect": "F on O's site"}, "method": {"name": "r²SCAN supercell at one k-point, searched from several starting structures in PBEsol, relaxed in VASP, given its energies by single points in our DFT code, corrected for its size, and set against HSE06's band edges", "program": "VASP 6.6.1 for the supercells' structures, with our DFT code for their energies, our DFT code for the band edges and the permittivity, and pydefect 0.10.1 for the correction", "known_error": "Twenty donors' levels were 0.15 eV from measured ones on average, but the seven deeper than 0.1 eV were 0.4 off and the worst 1.4; formation energies were 0.5 eV off for Schottky and Frenkel pairs, nearly all in halides, and a like calculation of neutral oxygen vacancies was 0.8 eV off. All those tests but the oxygen vacancies' had VASP's energies for the supercells, and not our DFT code's. The cells weren't relaxed again in our DFT code, which would usually change the energies only slightly. A capture's relaxation and emission peak are more sensitive to that."}, "notes": ["Charges from +1 to −3 were calculated, in a supercell of 60 atoms whose images lie 9.9 Å apart. There, at one mean-value k-point, away from Γ, VASP relaxed 16 defect structures with PBEsol, and then, with r²SCAN, the best at each charge that the defect held. A relaxation stops, often at its first step in the second functional, once it is predicted to gain under 4 meV more in the first or 8 meV in the second, and that gain is counted. One that runs out of steps may have up to 50 meV left. The size correction (after Kumagai and Oba) uses a static permittivity of 14 to 21 by axis.", "Only the nearest neighbours are listed, so longer bonds may be left out. In such a compound of Nb, HSE06's gap may be too wide as well as too narrow, and the levels' depths err with it. The edges' error also passes into the formation energies of charged states, and of those with a shallow or localised carrier.", "The remaining notes are on the crystal's structure and ground state.", "A measured crystal that otherwise matches it is reported with a distortion to a lower symmetry, which the calculated one lacks.", "In a wide-gap oxide of Ti, V, Nb, Ta, Mo or W, the gap in r²SCAN is typically 0 to 15% below the measured edge of absorption, by our tests."], "caution": "Some of these results are doubtful; see the notes after them.", "structure": {"origin_choice": 2, "cell": {"a": 5.198, "c": 10.983}, "sites": [["Y", "4a", 0, 0.25, 0.125], ["Nb", "4b", 0, 0.25, 0.625], ["O", "16f", 0.1774, 0, 0.2853]], "relaxed_in": "r²SCAN", "starting_structure": "a calculated one from the Materials Project"}, "values": {"host_band_gap_eV": 5.46, "stable_charges": null, "transition_levels": [{"charges": "+1/0", "above_valence_band_eV": 4.31, "below_conduction_band_eV": 1.15}, {"charges": "0/-1", "above_valence_band_eV": null, "below_conduction_band_eV": null}], "formation_energy_with_fermi_level_at_valence_band_top_eV": {"+1": -3.13, "0": 1.18, "-1": null}, "formation_energy_with_fermi_level_in_mid_gap_eV": -0.4, "growth_for_these_energies": {"favours_the_defect": "most", "chemical_potentials_from_elements_at_0_K_eV": {"F": -4.39, "O": -3.81}, "in_equilibrium_with": ["solid YF₃ from the Materials Project", "solid YNb₃O₆ from our own calculations"]}, "unpaired_electrons": {"+1": 0, "0": 1, "-1": 0}, "capture_of_a_carrier": {"charge_before": 0, "captures": "hole", "zero_phonon_line_eV": 4.31, "relaxation_energy_eV": 0.98, "mean_phonon_energy_meV": 73, "huang_rhys_factor": null, "classical_barrier_to_nonradiative_capture_eV": 2.82, "emission_peak_if_radiative_eV": 3.33, "emission_width_at_300_K_eV": 0.67}}, "ground_state": {"method": "r²SCAN", "program": "our DFT code", "energy_above_hull_meV_per_atom": 0, "magnetic_order": "none"}, "notes_on_the_results": {"notes": ["Aligned by the mean electrostatic potential, HSE06's valence-band top lies 0.71 eV below r²SCAN's, and its conduction-band bottom 0.44 eV above r²SCAN's, whose gap is 4.31 eV with the supercell's settings. Unless it is said below, a deep level stays put while those edges move, so its depth changes by that edge's shift.", "The formation energies and levels are from single points in our DFT code with r²SCAN, at the same k-point, on the structures that VASP relaxed: the perfect cell's and the defect's at charges of +1, 0, −1, −2 and −3. The elements' energies are our DFT code's too, as the chemical potentials are. The structures, the spins, the orbitals that decide which states count and the relaxation that follows a capture are VASP's. So are r²SCAN's own gap and band edges above, and the energy by which the perfect crystal traps a carrier, which therefore compares only roughly with the energies here.", "At a charge of +1, it has 1 Nb at 2.07 Å and 2 Y at 2.36 to 2.49 Å, where O had 1 Nb at 1.87 Å and 2 Y at 2.34 to 2.37 Å. At a charge of 0, with one unpaired electron and 87% of the atoms' spin on one Nb, it has 1 Nb at 2.14 Å and 2 Y at 2.35 to 2.40 Å, where O had 1 Nb at 1.87 Å and 2 Y at 2.34 to 2.37 Å. At a charge of −2, with one unpaired electron and 78% of the atoms' spin on two Nb, it has 1 Nb at 2.33 Å, 2 Y at 2.35 to 2.60 Å and 6 O at 2.63 to 2.82 Å, where O had 1 Nb at 1.87 Å, 2 Y at 2.34 to 2.37 Å and 6 O at 2.71 to 2.82 Å. At a charge of −3, it has 2 Y at 2.33 to 2.61 Å, 2 Nb at 2.37 to 2.83 Å and 6 O at 2.63 to 2.80 Å, where O had 2 Nb at 1.87 to 2.76 Å, 2 Y at 2.34 to 2.37 Å and 6 O at 2.71 to 2.82 Å, and one Nb atom has moved 0.7 Å away from the defect's site.", "At a charge of −1 it or the atoms near it can rearrange, but the best such structure that was found misses being stable by 0.74 eV where it comes nearest: it has 1 Nb at 2.16 Å, 2 Y at 2.28 to 2.35 Å and 3 O at 2.51 to 2.59 Å, where O had 1 Nb at 1.87 Å, 2 Y at 2.34 to 2.37 Å and 1 O at 2.71 Å, and lies 0.9 Å off the site.", "At a charge of 0 the defect can capture a hole from the valence-band top, which frees 4.31 eV. The atoms then move, by 3.8 amu^½ Å in mass-weighted distance, and give 0.98 eV to phonons, so the emission peaks at 3.33 eV. Of that relaxation, 0.31 eV is the correction for the cell's size, mostly for the ions' polarisation beyond it. The motion and its forces are only those within the cell. By the forces that set off that motion, the phonons' mean energy is 73 meV, and so the Huang–Rhys factor is 13. That makes the band 0.63 eV wide at half its height in the cold, and 0.67 eV at 300 K. The two states' parabolas cross 2.8 eV up, which is the classical barrier to capture without light. Any error in HSE06's gap passes into these energies. Stiff modes rule the phonons' mean energy, and far softer ones the atoms' motion, so that Huang–Rhys factor can't be trusted. The hole is taken from its band's edge, though by this method it first traps itself in this crystal, by 0.40 eV, which would lower the zero-phonon line by as much. In our tests in GaN, this method's emission peaks were 0.15 to 0.9 eV too low.", "At a charge of −2, but for the move of the conduction-band bottom to HSE06's, electrons are bound hardly more deeply than in the perfect crystal, if at all, and may lie on the host. So that charge isn't counted. The closed shell at a charge of −1 came out unstable beside a stable open one, from whose structure it wasn't started. So a lower form or spin of it may have been missed, and its energy and levels aren't settled. Whether a charge more negative than −1 is stable isn't known, since that turns on an energy that this method can't give.", "These numbers aren't settled, and are only for information. The charges that came out stable are +1, 0, −2 and −3.", "F₂ and O₂ are taken as no richer than at 1000 K and 1 bar, and all else is at 0 K. With the Fermi level less than 3.13 eV above the valence-band top its energy is below zero, so it would form until it had pushed the Fermi level back.", "Another form of this crystal is 3 meV per atom lower, so this one may be unstable to a distortion that this supercell can't hold.", "At one or more charges, the potentials at the distant atoms, on which the correction for the supercell's size is aligned, disagree among themselves. So that correction is unusually uncertain there, and the values that it's likeliest to spoil aren't given."]}, "run_times": {"this_property": ["Our DFT code, r²SCAN single point, 7 runs: from 5 s (12 atoms, 75 k-points) to 74 s (60 atoms, 1 k-point, spin-polarised, charged cell) on 4 vCPUs, summing to 4.5 min.", "Our DFT code, HSE06 single point with band energies (12 atoms, 32 k-points, bands at 3 k-points): 29 s on 16 vCPUs (AMD EPYC).", "Our DFT code, r²SCAN single point with band energies (12 atoms, 128 k-points, bands at 4 k-points): 8 s on 4 vCPUs (AMD EPYC).", "Our DFT code, r²SCAN DFPT Γ-point phonons, permittivity and Born charges with their ground state (12 atoms, 75 k-points, further k-points of its own for the field's response): 14 s on 16 vCPUs (AMD EPYC).", "pydefect, finite-size charge corrections, 19 runs: 2 to 4 s each on 4 vCPUs (AMD EPYC), summing to 52 s.", "Its runs, timed or not, include those on the perfect crystal, and any on an element, but not those behind its hull of competing phases."]}}